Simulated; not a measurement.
{"formula": "Ba2Zn2GeSi", "space_group": "P4mm", "property": "orbital make-up of the electronic states", "method": {"name": "r²SCAN, with Löwdin's projections of the states", "program": "our DFT code", "known_error": "In our tests on 61 crystals, our DFT code and VASP agreed within 0.05 eV on a centre and 1 point on a share nine times in ten, but another choice of orbitals often changes a share by 10 to 60% of itself, and typically moves a centre by 0.1 eV, or by 0.3 for an early metal's d and 0.7 for a metal's p."}, "notes": ["Our DFT code projects the states on free atoms' orbitals, made orthogonal by Löwdin's method, and our own script averages over energy, so counts and shares are approximate.", "A shell's centre is the mean energy of the middle 80% of its filled states, over all its element's atoms, and its marks are the means around their 10% and 90% points. Its count includes its share of the bonds, so a formally empty shell has one too.", "In our tests against measurement (in arXiv:1505.05245 and arXiv:2007.11150), r²SCAN put the d states of Zn and Cd 1.6 to 3.2 eV too high.", "Energies are from the Fermi level, and states are counted down to −17 eV. A shell may have gaps between its marks, so its centre is a mean and needn't be a level. Weight in a distant band can pull a mark far out, and the centre too.", "Densities of states are of both spins, and are converged to about 5%, except beside narrow peaks and in dips. Those at the Fermi level are averaged over about 0.1 eV, so beside a steep edge they take in its tail.", "The rest of the states lies in shells that aren't named, such as most elements' outer s, or in no orbital, as between the atoms. Most metals' empty p shells aren't projected on, so their neighbours' counts and shares take in part of that weight.", "The empty d shell of Ba is projected on for the shares, and not for the counts.", "The d shell of Ba is wide enough to take in part of the neighbours' states, so its weight at the Fermi level can be too high.", "These states are calculated without spin–orbit coupling, which would split Ba 5p."], "caution": "The crystal's structure or ground state is in some doubt; see the notes after the results.", "structure": {"cell": {"a": 4.509, "c": 7.698}, "sites": [["Ba", "1a", 0, 0, 0], ["Ba", "1b", 0.5, 0.5, 0.3683], ["Zn", "2c", 0.5, 0, 0.6863], ["Ge", "1a", 0, 0, 0.4947], ["Si", "1b", 0.5, 0.5, 0.8653]], "relaxed_in": "r²SCAN", "starting_structure": "a calculated one from the Open Quantum Materials Database"}, "values": {"filled_shells": {"Ba 5p": {"electrons_per_atom": 6.0, "centre_eV": -13.96, "lower_mark_eV": -14.2, "upper_mark_eV": -13.4}, "Zn 3d": {"electrons_per_atom": 10.0, "centre_eV": -7.43, "lower_mark_eV": -7.8, "upper_mark_eV": -7.1}, "Ge 4s": {"electrons_per_atom": 1.7, "centre_eV": -8.13, "lower_mark_eV": -9.5, "upper_mark_eV": -4.5}, "Ge 4p": {"electrons_per_atom": 4.2, "centre_eV": -2.03, "lower_mark_eV": -5.3, "upper_mark_eV": -0.7}, "Si 3p": {"electrons_per_atom": 4.1, "centre_eV": -2.13, "lower_mark_eV": -5.3, "upper_mark_eV": -0.7}}, "states_at_the_fermi_level_per_eV_per_atom": 0.11, "mean_states_per_eV_per_atom_in_ranges_from_the_fermi_level": {"−1.5 to 0 eV": 0.5, "−0.3 to 0 eV": 0.17, "0 to 0.3 eV": 0.096, "0 to 1.5 eV": 0.44}, "shares_at_the_fermi_level_percent": {"Ba 5d": 32, "Ge 4p": 26, "Si 3p": 25, "Zn 3d": 2, "Ge 4s": 1, "the rest": 14}, "states_at_the_fermi_level_per_eV_per_atom_of_its_element": {"Ba 5d": 0.11, "Zn 3d": 0.005, "Ge 4s": 0.005, "Ge 4p": 0.18, "Si 3p": 0.17}}, "ground_state": {"method": "r²SCAN", "program": "our DFT code", "energy_above_hull_meV_per_atom": 55, "magnetic_order": "none"}, "notes_on_the_results": {"notes": ["Within 1.5 eV of the Fermi level the density of states, per eV and atom and averaged over about 0.1 eV, is highest (1.35) at +0.95 eV. It stays above half of that from +0.78 to +1.18 eV. Within 1.5 eV of the Fermi level it is lowest (0.084) at +0.05 eV.", "The remaining notes are on the crystal's structure and ground state.", "Another structure of this formula, one from OQMD in space group P-6m2, lies 54 meV per atom below the crystal."]}, "run_times": {"this_property": ["Our DFT code, r²SCAN single point with density of states, 2 runs (6 atoms, 320 k-points, 2,025-point k-mesh for the density of states): 36 to 42 s each on 4 vCPUs (AMD EPYC).", "Of these, the runs added for the analysis of the shells (methods run: r²SCAN) used 2.8 vCPU-minutes.", "Of these, the runs added for the analysis of the Fermi level (methods run: r²SCAN) used 2.4 vCPU-minutes.", "A calculation may also rest on runs that weren't added for it."]}}